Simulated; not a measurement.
{"formula": "La4Zr3O12", "space_group": "P-1", "property": "relaxed structure and formation energy", "method": {"name": "r²SCAN", "program": "dft", "known_error": "On oxides and halides in our tests, it missed measured formation enthalpies by 0.07 eV per atom and volumes by 1% on average. Its competing phases and elements may have used any of our builds. Put on one zero, their energies agreed within 0.13 meV per atom in nine of ten, but about one magnetic run in fifty ended in another state."}, "notes": ["A learned potential took the relaxation's first steps, and DFT finished it. No distortion of lower symmetry was looked for, except any that an order of spins or orbitals brings, so the crystal may be unstable against one.", "The hull is built from a list of measured and predicted phases of these elements, in the same method. Most of those were relaxed by a learned potential and then loosely by DFT, which in a few left the potential's cell as it was.", "In our tests the cohesive energies of 22 transition metals missed by 0.4 eV per atom on average, and a compound carries its elements' errors in proportion.", "A label such as La1 counts that element's sites, in the structure's order.", "The formation energy is relative to double hcp La, ω-Zr (lower in r²SCAN than its usual form) and O₂ molecules.", "The gap in r²SCAN is typically 20 to 30% too narrow, by our tests."], "structure": {"cell": {"a": 6.603, "b": 6.745, "c": 13.155, "alpha": 98.85, "beta": 98.51, "gamma": 99.38}, "sites": [["La", "2i", 0.1216, 0.1281, 0.3976], ["La", "2i", 0.1912, 0.3899, 0.682], ["La", "2i", 0.2148, 0.3927, 0.18], ["La", "2i", 0.3505, 0.7056, 0.9554], ["Zr", "2i", 0.1066, 0.1391, 0.9028], ["Zr", "2i", 0.3526, 0.6655, 0.4505], ["Zr", "2i", 0.4836, 0.9893, 0.7456], ["O", "2i", 0.0504, 0.841, 0.9585], ["O", "2i", 0.0573, 0.401, 0.846], ["O", "2i", 0.101, 0.8139, 0.4624], ["O", "2i", 0.1112, 0.4448, 0.3463], ["O", "2i", 0.1774, 0.0545, 0.7268], ["O", "2i", 0.202, 0.0204, 0.2027], ["O", "2i", 0.3104, 0.3812, 0.0177], ["O", "2i", 0.3351, 0.4184, 0.5297], ["O", "2i", 0.4103, 0.0664, 0.9011], ["O", "2i", 0.4247, 0.6902, 0.7808], ["O", "2i", 0.4393, 0.7185, 0.3053], ["O", "2i", 0.5003, 0.1353, 0.4067]], "relaxed_in": "r²SCAN", "before_relaxation": {"source": "a guess, made by putting other elements into another crystal's structure, and relaxing or resizing it with learned potentials", "space_group": "P-1", "cell": {"a": 6.598, "b": 6.707, "c": 13.192, "alpha": 98.76, "beta": 98.95, "gamma": 99.26}, "sites": [["La", "2i", 0.1215, 0.128, 0.397], ["La", "2i", 0.1911, 0.3902, 0.6813], ["La", "2i", 0.2152, 0.3928, 0.1797], ["La", "2i", 0.3497, 0.7048, 0.9538], ["Zr", "2i", 0.1083, 0.1375, 0.9023], ["Zr", "2i", 0.3548, 0.6672, 0.4505], ["Zr", "2i", 0.4846, 0.9911, 0.7458], ["O", "2i", 0.0524, 0.8424, 0.9584], ["O", "2i", 0.059, 0.4019, 0.8451], ["O", "2i", 0.1016, 0.8127, 0.4629], ["O", "2i", 0.1123, 0.4448, 0.3454], ["O", "2i", 0.1763, 0.0538, 0.7282], ["O", "2i", 0.2012, 0.0189, 0.2025], ["O", "2i", 0.3081, 0.3792, 0.0174], ["O", "2i", 0.3347, 0.4181, 0.5291], ["O", "2i", 0.4147, 0.0665, 0.9011], ["O", "2i", 0.4253, 0.6908, 0.7789], ["O", "2i", 0.4418, 0.7164, 0.305], ["O", "2i", 0.4996, 0.1323, 0.407]]}}, "values": {"formation_energy_eV_per_atom": -3.719, "energy_above_hull_meV_per_atom": 67, "cohesive_energy_eV_per_atom": 7.24, "band_gap_eV": 4.13, "gap_is_direct": false, "least_direct_gap_eV": 4.19, "density_g_per_cm3": 6.03, "volume_Å3_per_atom": 14.79, "magnetic_order": "none", "dimensions_of_bonding": 3, "is_polar": false, "nearest_neighbours_Å": {"Zr–O": 2.08, "La–O": 2.31}, "neighbours": {"La1, La2, La3 and La4": "7 O at 2.31 to 2.71 Å", "Zr1": "7 O at 2.08 to 2.43 Å", "Zr2 and Zr3": "6 O at 2.08 to 2.22 Å", "O1, O8 and O9": "2 Zr at 2.09 to 2.24 Å and 2 La at 2.32 to 2.63 Å", "O2, O3, O4, O7 and O10": "1 Zr at 2.08 to 2.16 Å and 3 La at 2.31 to 2.65 Å", "O5": "2 Zr at 2.13 and 2.43 Å and 2 La at 2.39 and 2.42 Å", "O6 and O11": "2 Zr at 2.10 to 2.29 Å (128 to 147° apart) and 2 La at 2.56 to 2.71 Å", "O12": "2 Zr at 2.08 and 2.13 Å (148° apart) and 1 La at 2.48 Å"}, "shortest_distances_of_other_pairs_Å": {"Zr–Zr": 3.47, "La–Zr": 3.56, "La–La": 3.67}, "lowest_mixture_of_other_formulas": [{"formula": "La2Zr2O7", "space_group": "Fd-3m", "share_of_atoms": 0.868, "formation_energy_eV_per_atom": -3.801, "structure_is_from": "the Materials Project"}, {"formula": "La2O3", "space_group": "P-3m1", "share_of_atoms": 0.132, "formation_energy_eV_per_atom": -3.683, "structure_is_from": "the Materials Project"}], "energy_above_that_mixture_meV_per_atom": 67}, "notes_on_the_results": {"notes": ["Through its 7 O, La1 shares edges with 4 La and 4 Zr, and corners with 1 La and 3 Zr. Through their 7 O, La2 to La4 each share edges with 5 La and 4 Zr, and corners with 1 La and 2 Zr. Through its 7 O, Zr1 shares edges with 7 La and 2 Zr, and corners with 2 La and 1 Zr. Through its 6 O, Zr2 shares edges with 5 La and 1 Zr, and corners with 3 La and 2 Zr (Zr–O–Zr 128 to 148°). Through its 6 O, Zr3 shares edges with 4 La and 1 Zr, and corners with 4 La and 3 Zr (Zr–O–Zr 128 to 148°).", "Another structure of this formula, one built by analogy with a form of Y₄Zr₃O₁₂, in space group P-1 too but with its atoms arranged differently, lies 26 meV per atom below the crystal. That structure has a formation energy of −3.744 eV per atom and 15.0 Å³ per atom, and is listed with 19 atoms in its primitive cell. On its own mesh of k-points, that structure's gap is 4.4 eV in r²SCAN.", "The relaxed crystal is itself among the listed phases, one built by analogy with a form of Y₄Zr₃O₁₂.", "No moments survive from a start with parallel spins.", "The band gap is indirect, from the zone-boundary point k = (0, 0.5, −0.5) to Γ. The least direct gap lies at a point near k = (−0.25, 0.05, 0.08). Here k is in the reciprocal axes of the conventional cell."]}, "run_times": {"relaxation_and_ground_state": ["The learned potential PET-MAD, first guess at the structure, which DFT may not use (38 atoms): 14 s on 4 vCPUs (Intel Xeon).", "r²SCAN single point, 2 runs (38 atoms): 13 s (18 k-points, spin-polarised) and 20 s (84 k-points) on 16 vCPUs (AMD EPYC).", "r²SCAN relaxation (38 atoms, 18 k-points, 8 steps): 21 s on 16 vCPUs (AMD EPYC).", "r²SCAN single point with band energies, 3 runs (38 atoms, 18 k-points): from 13 s (bands at 15 k-points) to 41 s (bands at 104 k-points) on 16 vCPUs (AMD EPYC), summing to 78 s.", "Together these used 36 vCPU-minutes."]}}